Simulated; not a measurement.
{"formula": "Li3Nd2PmSe6", "space_group": "C2/m", "property": "relaxed structure and formation energy", "method": {"name": "r²SCAN", "program": "our DFT code", "known_error": "On compounds of trivalent lanthanides with 4f in the core in our tests, it missed measured volumes by 1.5% and five formation enthalpies by 0.1 eV per atom on average. Its competing phases and elements may have used any of our builds. Put on one zero, their energies agreed within 0.13 meV per atom in nine of ten, but about one magnetic run in fifty ended in another state."}, "notes": ["A learned potential took the relaxation's first steps, and DFT finished it. No distortion of lower symmetry was looked for, except any that an order of spins or orbitals brings, so the crystal may be unstable against one.", "The hull is built from a list of measured and predicted phases of these elements, in the same method. Most of those were relaxed by a learned potential and then loosely by DFT, which in a few left the potential's cell as it was.", "The density takes Pm's mass number as 145.", "A label such as Li1 counts that element's sites, in the structure's order.", "The formation energy is relative to bcc Li, double hcp Nd, double hcp Pm and trigonal Se.", "Our list of phases has no other structure of this formula, so none was compared.", "Nd and Pm are calculated as trivalent, with their 4f electrons held in the core, so those moments and levels are left out. Their PAW files are pslibrary's, regenerated with an added f projector that was set by agreement with VASP.", "Holding 4f in the core leaves false steps in formation energy from one lanthanide to the next. The energy above the hull mostly cancels these steps. A frozen 4f shell overstates the lanthanides' contraction. In our r²SCAN tests against measured cells, insulators' volumes were typically 2% too large with Pr or Nd and 1 to 2% too small with Dy to Tm, against 0.5% too large with Y, La or Lu.", "Promethium has no stable isotope, so this crystal is radioactive.", "The gap in r²SCAN is typically 20 to 30% too narrow, by our tests."], "structure": {"cell": {"a": 7.258, "b": 12.572, "c": 6.968, "beta": 110.31}, "sites": [["Li", "2a", 0, 0, 0], ["Li", "4g", 0, 0.3344, 0], ["Nd", "4h", 0, 0.1668, 0.5], ["Pm", "2d", 0, 0.5, 0.5], ["Se", "4i", 0.2542, 0, 0.7573], ["Se", "8j", 0.2483, 0.1658, 0.2423]], "relaxed_in": "r²SCAN", "before_relaxation": {"source": "a calculated one from the Alexandria database", "space_group": "C2/m", "cell": {"a": 7.271, "b": 12.596, "c": 6.963, "beta": 110.35}, "sites": [["Li", "2a", 0, 0, 0], ["Li", "4g", 0, 0.3333, 0], ["Nd", "4h", 0, 0.1667, 0.5], ["Pm", "2d", 0, 0.5, 0.5], ["Se", "4i", 0.2547, 0, 0.759], ["Se", "8j", 0.2478, 0.1658, 0.2406]]}}, "values": {"formation_energy_eV_per_atom": -1.923, "energy_above_hull_meV_per_atom": 0, "band_gap_eV": 1.74, "gap_is_direct": false, "least_direct_gap_eV": 2.25, "density_g_per_cm3": 5.17, "volume_Å3_per_atom": 24.84, "magnetic_order_without_4f_moments": "none", "dimensions_of_bonding": 3, "is_polar": false, "nearest_neighbours_Å": {"Li–Se": 2.88, "Pm–Se": 2.94, "Nd–Se": 2.95}, "neighbours": {"Li1": "6 Se (4 at 2.89 and 2 at 2.90 Å) [LiSe₆ octahedron, angles 87 to 93°]", "Li2": "6 Se (2 at 2.88, 2 at 2.89 and 2 at 2.91 Å) [LiSe₆ octahedron, angles 87 to 93°]", "Nd": "6 Se at 2.95 Å [NdSe₆ octahedron]", "Pm": "6 Se at 2.94 Å [PmSe₆ octahedron]", "Se1": "3 Li (2 at 2.88 and 1 at 2.90 Å), 1 Pm at 2.94 Å and 2 Nd at 2.95 Å", "Se2": "3 Li (2 at 2.89 and 1 at 2.91 Å), 1 Pm at 2.94 Å and 2 Nd at 2.95 Å"}, "lowest_mixture_of_other_formulas": [{"formula": "LiNdSe2", "space_group": "R-3m", "share_of_atoms": 0.667, "formation_energy_eV_per_atom": -1.92, "structure_is_by_analogy": true}, {"formula": "LiPmSe2", "space_group": "R-3m", "share_of_atoms": 0.333, "formation_energy_eV_per_atom": -1.931, "structure_is_by_analogy": true}], "energy_above_that_mixture_meV_per_atom": 0}, "notes_on_the_results": {"notes": ["Through its 6 Se, each Li shares edges with 6 Li, 4 Nd and 2 Pm, and corners with 4 Nd and 2 Pm. Through its 6 Se, Nd shares edges with 6 Li, 3 Nd and 3 Pm, and corners with 6 Li. Through its 6 Se, Pm shares edges with 6 Li and 6 Nd, and corners with 6 Li.", "No moments survive from a start with parallel spins.", "The band gap is indirect, from Γ to the zone-boundary point k = (0.5, 0.5, −0.5). The least direct gap lies at the zone-boundary point k = (0.5, 0.5, −0.5). Here k is in the reciprocal axes of the conventional cell."]}, "run_times": {"relaxation_and_ground_state": ["The learned potential PET-OMat, first guess at the structure, which DFT may not use (12 atoms): 16 s on 4 vCPUs (Intel Xeon).", "Our DFT code, r²SCAN single point, 2 runs (12 atoms): 22 s (36 k-points, spin-polarised) and 44 s (135 k-points) on 4 vCPUs (Intel Xeon).", "Our DFT code, r²SCAN relaxation (12 atoms, 36 k-points, 6 steps): 39 s on 4 vCPUs (Intel Xeon).", "Our DFT code, r²SCAN single point with band energies (12 atoms, 36 k-points, bands at 79 k-points): 12 s on 16 vCPUs (Intel Xeon).", "Our DFT code, r²SCAN single point with band energies (12 atoms, 36 k-points, bands at 33 k-points): 34 s on 4 vCPUs (Intel Xeon).", "Together these used 14 vCPU-minutes."]}}